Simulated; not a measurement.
{"material": "amorphous Sc₂O₃", "defect": "Hf in place of Sc", "method": "These results are calculated by density functional theory, in the hybrid HSE06 unless a key names another functional. The film is modelled by 6 periodic cells, with no surface, which were chosen from 11 for a low energy and a wide gap. First the learned potential PET-MAD-S 1.6 quenched them from the melt at about 300 K/ps, with springs to keep hot anions from pairing. r²SCAN then aged each by keeping whichever of over 100 local disturbances lowered it, and r²SCAN+rVV10 relaxed it to zero stress. Plain r²SCAN then relaxed its atoms once more. Each site is a random Sc atom of a cell. The film only relaxes about the defect, and isn't melted or annealed with it, so an impurity that was there during growth may be bonded otherwise. Our plane-wave PAW DFT code relaxed each charge at fixed volume and spin, first in r²SCAN (500 eV) from distorted starts and from the neighbouring charges' structures, and then in HSE06 (450 eV) from the best of those, at Γ. Spin–orbit coupling and zero-point motion are left out. Charged cells have Kumagai and Oba's correction, and vertical levels that of Gake et al., both in our own code, with the film's dielectric constants from perturbation theory in r²SCAN, at Γ in one to three of its cells.", "known_error": "In our tests, mostly on vacancies, H and main-group guests in oxides and nitrides, a site's thermodynamic level in HSE06 moved by 0.05 eV in VASP at the same structures (root mean square), by 0.2 in a cell four times as large, and by 0.2 with 60% more starts, which moved a mean of six sites by 0.1. Most hardly moved, and a few by 1 eV or more. Those starts moved HSE06's vertical levels by 0.4 eV, and formation energies in both HSE06 and r²SCAN by 0.2, apart from two sites in Si₃N₄. Where we compared them, HSE06's gaps of such cells lay from about 1.5 eV under measured ones (SiO₂ and AlN) to about 1 over (Nb₂O₅), so whether a level near an edge is in a real film's gap isn't settled.", "check_against_measurements": "In HSE06, eleven vertical levels in amorphous oxides were 0.9 eV from measured absorption, photoemission and detrapping energies (root mean square), which misses our bar of 0.6, though an absorption also has the attraction that these leave out. The error in a change was 1.2 eV, against 2.1 for predicting none. HSE06's thermodynamic levels in two silicate glasses failed against redox potentials in melts: under 80% of pairs were in order, and changes were worse than predicting none. A melt compensates each charge and these cells don't, and the errors follow the defect's charge, by about 1 eV for each unit.", "definitions": "A level is the Fermi level at which two relaxed charges are equal in energy, whatever barrier lies between them. A vertical level keeps the atoms of its first charge, and has no attraction between electron and hole. Each method's edges are its own highest filled and lowest empty levels of the same cell with nothing added. They can be tail states, and they and the film's own traps can lie on the miscoordinated atoms that a fast quench leaves. U is the level at which a charge gains an electron less that at which it loses one. It is given only at sites where every carrier is on or beside the defect, and the spin on the Hf changes in both steps with no bond between anions made or broken, so its mean needn't be the difference of the mean levels. A carrier counts as spread if under about half of it lies in a sphere of 15 atoms' volume. So small a cell can't hold a shallow, hydrogen-like state. A state with no unpaired electron is spin-restricted. Each method has its own state of each charge, which is the lowest that it found, except that one with a spread carrier has to be 0.7 eV lower to count, and one with a carrier trapped elsewhere 0.5 eV. Charges that weren't tried can be lower, as the film itself can trap further carriers. A bond is any contact within 0.45 Å of the covalent radii's sum that no third atom bridges at over 80°. Formation energies have the Fermi level at the method's own valence edge, and exchange atoms with hcp Hf and hcp Sc. They leave out what the glass itself gained, where undoing the defect shows a gain. If the Hf held all the change, its formal valence would be the charge plus 3.", "charges_tried": ["+1", "0", "−1"], "sites": 6, "levels": [{"charges": "+1/0", "above_valence_edge_in_hse06_ev": {"mean": 4.95, "standard_deviation": 0.12, "sites": 6}, "below_conduction_edge_in_hse06_ev": {"mean": 0.53, "standard_deviation": 0.14, "sites": 6}, "above_valence_edge_by_site_in_hse06_ev": [4.94, 5.09, 5.06, 4.94, 4.74, 4.96], "above_valence_edge_where_all_carriers_are_on_or_beside_the_defect_in_hse06_ev": {"mean": 5.01, "standard_deviation": 0.07, "sites": 4}, "above_valence_edge_in_r2scan_ev": {"mean": 3.98, "standard_deviation": 0.2, "sites": 6}, "notes_on_hse06": ["At 2 of the 6 sites a carrier lies mainly on the film's atoms beyond the defect's first neighbours at charge 0, in a trap that the film has anyway or that the defect made."]}, {"charges": "0/−1", "above_valence_edge_in_hse06_ev": {"mean": 4.81, "standard_deviation": 0.3, "sites": 6}, "below_conduction_edge_in_hse06_ev": {"mean": 0.67, "standard_deviation": 0.29, "sites": 6}, "above_valence_edge_by_site_in_hse06_ev": [4.9, 4.78, 4.29, 5.1, 5.08, 4.74], "above_valence_edge_where_all_carriers_are_on_or_beside_the_defect_in_hse06_ev": {"mean": 4.8, "standard_deviation": 0.08, "sites": 3}, "above_valence_edge_in_r2scan_ev": {"mean": 4.03, "standard_deviation": 0.12, "sites": 6}, "notes_on_hse06": ["At 2 of the 6 sites a carrier lies mainly on the film's atoms beyond the defect's first neighbours at charge 0 and −1, in a trap that the film has anyway or that the defect made.", "At 1 of the 6 sites a carrier lies mainly on the film's atoms beyond the defect's first neighbours at charge −1, in a trap that the film has anyway or that the defect made."]}, {"charges": "+1/−1", "above_valence_edge_in_hse06_ev": {"mean": 4.88, "standard_deviation": 0.12, "sites": 6}, "below_conduction_edge_in_hse06_ev": {"mean": 0.6, "standard_deviation": 0.12, "sites": 6}, "above_valence_edge_by_site_in_hse06_ev": [4.92, 4.93, 4.68, 5.02, 4.91, 4.85], "above_valence_edge_where_all_carriers_are_on_or_beside_the_defect_in_hse06_ev": {"mean": 4.9, "standard_deviation": 0.05, "sites": 3}, "above_valence_edge_in_r2scan_ev": {"mean": 4.01, "standard_deviation": 0.14, "sites": 6}, "notes_on_hse06": ["At 3 of the 6 sites a carrier lies mainly on the film's atoms beyond the defect's first neighbours at charge −1, in a trap that the film has anyway or that the defect made."]}], "vertical_levels": [{"from_charge": "0", "to_charge": "+1", "above_valence_edge_in_hse06_ev": {"mean": 3.77, "standard_deviation": 0.13, "sites": 2}, "below_conduction_edge_in_hse06_ev": {"mean": 1.64, "standard_deviation": 0.01, "sites": 2}, "above_valence_edge_by_site_in_hse06_ev": [null, null, 3.68, null, null, 3.86], "notes_on_hse06": ["At 4 of the 6 sites there is no value, as a carrier lay away from the defect, the orbital nearest the gap wasn't the defect's, the changed state wasn't found on it, or a calculation failed. The mean leaves such sites out."]}], "u_by_charge_in_hse06_ev": {"0": {"mean": -0.19, "standard_deviation": 0.13, "sites": 3}}, "states_in_hse06": [{"charge": "+1", "sites_where_it_is_the_lowest_of_the_charges_tried_somewhere_in_the_gap": 6, "sites_by_unpaired_electrons": {"0": 6}, "bonds_of_the_added_Hf": {"O": {"mean_number": 6.3, "mean_length_angstrom": 2.12}}, "formation_energy_in_r2scan_ev": {"mean": -2.57, "standard_deviation": 0.14, "sites": 6}}, {"charge": "0", "sites_by_where_its_carriers_lie": {"on or beside the defect": 4, "some trapped elsewhere in the film": 2}, "sites_where_it_is_the_lowest_of_the_charges_tried_somewhere_in_the_gap": 2, "sites_by_unpaired_electrons": {"1": 6}, "sites_by_element_with_most_spin": {"Sc": 5, "Hf": 1}, "the_guests_spin_and_bonds_are_of": "the 4 of these sites with no carrier elsewhere", "spin_on_the_added_Hf_where_the_state_has_unpaired_electrons": {"mean": 0.22, "standard_deviation": 0.05, "sites": 4}, "bonds_of_the_added_Hf": {"O": {"mean_number": 6.5, "mean_length_angstrom": 2.17}}, "formation_energy_in_r2scan_ev": {"mean": 1.41, "standard_deviation": 0.28, "sites": 6}}, {"charge": "−1", "sites_by_where_its_carriers_lie": {"on or beside the defect": 3, "some trapped elsewhere in the film": 3}, "sites_where_it_is_the_lowest_of_the_charges_tried_somewhere_in_the_gap": 6, "sites_by_unpaired_electrons": {"0": 3, "2": 3}, "sites_by_element_with_most_spin": {"Sc": 3}, "the_guests_spin_and_bonds_are_of": "the 3 of these sites with no carrier elsewhere", "bonds_of_the_added_Hf": {"O": {"mean_number": 6.3, "mean_length_angstrom": 2.18}}, "formation_energy_in_r2scan_ev": {"mean": 5.44, "standard_deviation": 0.35, "sites": 6}}], "film": {"cells": 6, "atoms_in_a_cell": {"O": 63, "Sc": 42}, "atoms_of_all_its_cells_by_number_of_bonds_in_r2scan": {"O": {"3": 54, "4": 289, "5": 35}, "Sc": {"5": 50, "6": 171, "7": 31}}, "density_in_r2scan_rvv10_g_per_cm3": 3.82, "static_dielectric_constant_in_r2scan": 20.23, "electronic_dielectric_constant_in_r2scan": 4.37, "gap_in_hse06_ev": 5.48, "gap_in_r2scan_ev": 4.2, "cells_found_to_trap_one_hole_stably_with_nothing_added_in_hse06": "6 of 6", "level_of_that_hole_above_valence_edge_in_hse06_ev": {"mean": 0.9, "standard_deviation": 0.07, "sites": 6}, "cells_found_to_trap_one_electron_stably_with_nothing_added_in_hse06": "6 of 6", "level_of_that_electron_above_valence_edge_in_hse06_ev": {"mean": 4.99, "standard_deviation": 0.14, "sites": 6}}, "run_times": ["a batch of r²SCAN relaxations in our DFT code, 72 runs (105 atoms): 13 to 547 s each on 16 vCPUs (AMD EPYC).", "a batch of HSE06 relaxations in our DFT code, 34 runs (105 atoms): 28 to 865 s each on 16 vCPUs (AMD EPYC).", "a batch of HSE06 single points in our DFT code, 2 runs (105 atoms): 34 to 36 s each on 16 vCPUs (AMD EPYC)."]}